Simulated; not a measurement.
{"material": "4 layers of WSe₂, stacked as AbA BcB CaC AbA", "series": ["4 layers of WSe₂: the stacking changes", "WSe₂ in rhombohedral (ABC) stacking: the number of layers changes"], "method": "Plane-wave PAW DFT in VASP, with static nuclei and a dipole correction, for a free-standing stack. It's relaxed in r²SCAN+rVV10 at 380 eV and 12×12 k-points, and again in each of rev-vdW-DF2, optB86b-vdW and LDA, on that method's own lattice. The lattice is the lone layer's. HSE06-D3(BJ) gives single points on the r²SCAN+rVV10 structures, at 350 eV and 6×6 k-points. Levels are generalised Kohn–Sham ones, on the mesh and the lines of symmetry, or for HSE06 on its mesh and at the main method's edges and valleys. Spin–orbit coupling is left out unless it's named, and starts with spin were tried in r²SCAN+rVV10. Each layer's type of structure is assumed, and it may never have been made in that form. The stacking is chosen, and keeps its threefold symmetry. It needn't be the lowest. The FFT grids are set by hand, so that compared runs share them, and VASP warns wherever one is under its accurate size.", "definitions": "A stacking's letters are its planes' sites from the bottom, with capitals for the anions and a space between layers. Two layers are parallel if the sites run the same way from the first plane of each to its second. The binding energy is against the layers alone on the same lattice, per area of one interface, and a spacing is between the facing planes of atoms. The potential's step is the electrostatic potential in the vacuum above less that below, and so is positive where the dipole points up. An electron's vacuum level is that much higher below than above. The polarisation is the dipole per area, which is ε₀ times the step. The moved electrons are those that cross the middle of a gap as the layers are put together.", "known_errors": ["Against measurements, r²SCAN+rVV10's mean absolute error, as a share of their mean, is 16% for the steps of BN's and four dichalcogenides' parallel stacks of 2 to 6 layers (chiefly Wang et al., arXiv:2108.07659, and Cao et al., arXiv:2407.20303; 14 values, mostly too low; 18% in changes between like cases, with 13 of 16 the right way; mark met); 0.3% for hexagonal layers' lattice constants, against their bulk crystals' (11 values, mostly too high; 2.2% in changes between like cases, with 53 of 53 the right way; mark met); 1.6% for the distances between layers' middles, against their bulk crystals' (13 values, mostly too high; 3.4% in changes between like cases, with 67 of 67 the right way; mark met). The marks are our own, and were set beforehand.", "r²SCAN+rVV10's steps are 10% off measured ones in bilayers and 20% in thicker stacks, for BN and dichalcogenides. It puts MoS₂'s above those of WS₂, MoSe₂ and WSe₂, where the one study of all four puts it lowest.", "The LDA has no long-range dispersion. Its binding energies in an early sample of bilayers differ from r²SCAN+rVV10's by 34% (144 cases, mostly below, and 50% at worst).", "Band edges and gaps weren't checked against measurements. These methods' gaps, HSE06's included, are usually under a free layer's quasiparticle gap."], "layers": [{"layer": "WSe₂", "structure": "trigonal prismatic (H)", "r²SCAN+rVV10": {"own_lattice_constant_A": 3.303, "strain_percent": 0.0, "size_of_its_own_step_V": 0.0}}], "each_layer_against_the_one_below": ["parallel", "parallel", "parallel"], "lattice_constant_A": {"r²SCAN+rVV10": 3.303, "rev-vdW-DF2": 3.299, "optB86b-vdW": 3.297, "LDA": 3.252}, "binding_energy_meV_per_A2": {"r²SCAN+rVV10": 21.82, "LDA": 12.46}, "spacings_from_the_bottom_A": {"r²SCAN+rVV10": [3.28, 3.275, 3.28], "rev-vdW-DF2": [3.183, 3.183, 3.183], "optB86b-vdW": [3.197, 3.198, 3.198], "LDA": [3.079, 3.086, 3.08]}, "potential's_step_mV": {"r²SCAN+rVV10": -143.6, "rev-vdW-DF2": -160.5, "optB86b-vdW": -152.0, "LDA": -198.3, "HSE06-D3(BJ)": -135.1}, "methods_agree_on_its_sign": "yes", "polarisation_pC_per_m": {"r²SCAN+rVV10": -1.271, "rev-vdW-DF2": -1.421, "optB86b-vdW": -1.346, "LDA": -1.756, "HSE06-D3(BJ)": -1.196}, "rise_of_the_mean_potential_at_the_atoms_from_each_layer_to_the_next_mV": {"r²SCAN+rVV10": [-39.8, -48.2, -54.2], "rev-vdW-DF2": [-42.8, -53.5, -62.2], "rev-vdW-DF2 with spin–orbit coupling": [-42.5, -53.2, -61.5], "optB86b-vdW": [-41.0, -50.8, -58.4], "LDA": [-52.0, -65.6, -78.0], "HSE06": [-36.8, -45.4, -51.7]}, "electrons_moved_up_across_each_gap_1e12_per_cm2": {"r²SCAN+rVV10": [1.33, 1.43, 1.47]}, "gap_eV": {"r²SCAN+rVV10": 1.281, "rev-vdW-DF2": 1.081, "rev-vdW-DF2 with spin–orbit coupling": 0.895, "optB86b-vdW": 1.109, "LDA": 0.997, "HSE06": 1.679}, "valence_and_conduction_edges_against_the_vacuum_above_eV": {"r²SCAN+rVV10": [-5.149, -3.869], "rev-vdW-DF2": [-5.17, -4.089], "rev-vdW-DF2 with spin–orbit coupling": [-5.085, -4.19], "optB86b-vdW": [-5.132, -4.022], "LDA": [-5.164, -4.167], "HSE06": [-5.323, -3.643]}, "their_places": {"r²SCAN+rVV10": ["Γ, with 4%, 28%, 49% and 19% on the layers from the bottom", "0.53 of the way from Γ to K, with 29%, 42%, 24% and 6% on the layers from the bottom"], "rev-vdW-DF2 with spin–orbit coupling": ["K, with 0%, 0%, 1% and 99% on the layers from the bottom", "0.56 of the way from Γ to K, with 31%, 41%, 22% and 6% on the layers from the bottom"], "HSE06": ["Γ, with 5%, 30%, 48% and 18% on the layers from the bottom", "0.53 of the way from Γ to K, with 27%, 41%, 25% and 7% on the layers from the bottom"]}, "r²SCAN+rVV10_structure": {"cell_A": [[2.8606, -1.6516, 0.0], [2.8606, 1.6516, 0.0], [0.0, 0.0, 37.0]], "fractional_positions": {"Se": "0.0000 0.0000 0.1868; 0.0000 0.0000 0.2769; 0.3333 0.3333 0.3656; 0.3333 0.3333 0.4558; 0.6667 0.6667 0.5443; 0.6667 0.6667 0.6344; 0.0000 0.0000 0.7231; 0.0000 0.0000 0.8132", "W": "0.3333 0.3333 0.2319; 0.6667 0.6667 0.4107; 0.0000 0.0000 0.5893; 0.3333 0.3333 0.7681"}}, "run_times": ["r²SCAN+rVV10 relaxation in VASP, 3 runs (3 atoms): 64 to 145 s each on 8 vCPUs (AMD EPYC).", "r²SCAN+rVV10 relaxation in VASP (12 atoms): 466 s on 16 vCPUs (Intel Xeon).", "r²SCAN+rVV10 single point and bands in VASP (12 atoms): 163 s on 32 vCPUs (Intel Xeon).", "rev-vdW-DF2 relaxation in VASP, 3 runs (3 to 12 atoms): 63 to 384 s each on 8 vCPUs (AMD EPYC).", "rev-vdW-DF2 single point and bands in VASP (12 atoms): 158 s on 16 vCPUs (AMD EPYC).", "rev-vdW-DF2 single point and bands with spin–orbit coupling in VASP (12 atoms): 415 s on 32 vCPUs (Intel Xeon).", "optB86b-vdW relaxation in VASP, 3 runs (3 to 12 atoms): 81 to 512 s each on 8 vCPUs (AMD EPYC, Intel Xeon).", "optB86b-vdW single point and bands in VASP (12 atoms): 163 s on 16 vCPUs (AMD EPYC).", "LDA relaxation in VASP, 3 runs (3 to 12 atoms): 29 to 378 s each on 8 vCPUs (AMD EPYC).", "LDA single point and bands in VASP (12 atoms): 134 s on 16 vCPUs (AMD EPYC).", "r²SCAN+rVV10 single points with spin in VASP (12 atoms): 613 s on 16 vCPUs (AMD EPYC).", "r²SCAN+rVV10 single points of the layers, together and alone, in VASP (12 atoms): 322 s on 16 vCPUs (AMD EPYC).", "HSE06-D3(BJ) single point in VASP (12 atoms): 1,493 s on 32 vCPUs (AMD EPYC)."]}